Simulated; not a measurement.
{"formula": "CaAu4Cd2", "space_group": "I4/mmm", "property": "orbital make-up of the electronic states", "method": {"name": "r²SCAN, with Löwdin's projections of the states", "program": "our DFT code", "known_error": "In our tests on 61 crystals, our DFT code and VASP agreed within 0.05 eV on a centre and 1 point on a share nine times in ten, but another choice of orbitals often changes a share by 10 to 60% of itself, and typically moves a centre by 0.1 eV, or by 0.3 for an early metal's d and 0.7 for a metal's p."}, "notes": ["Our DFT code projects the states on free atoms' orbitals, made orthogonal by Löwdin's method, and our own script averages over energy, so counts and shares are approximate.", "A shell's centre is the mean energy of the middle 80% of its filled states, over all its element's atoms, and its marks are the means around their 10% and 90% points. Its count includes its share of the bonds, so a formally empty shell has one too.", "In our tests against measurement (in arXiv:1505.05245 and arXiv:2007.11150), r²SCAN put the d states of Zn and Cd 1.6 to 3.2 eV too high.", "Energies are from the Fermi level, and states are counted down to −12 eV, or −17 for Cd 4d. A shell may have gaps between its marks, so its centre is a mean and needn't be a level. Weight in a distant band can pull a mark far out, and the centre too.", "Densities of states are of both spins, and are converged to about 5%, except beside narrow peaks and in dips. Those at the Fermi level are averaged over about 0.1 eV, so beside a steep edge they take in its tail.", "The empty d shell of Ca is projected on for the shares, and not for the counts.", "The d shell of Ca is wide enough to take in part of the neighbours' states, so its weight at the Fermi level can be too high.", "These states are calculated without spin–orbit coupling, which would split Au 5d."], "caution": "Some of these results are doubtful; see the notes after them.", "values": {"filled_shells": {"Au 5d": {"electrons_per_atom": 9.8, "centre_eV": -4.6, "lower_mark_eV": -5.8, "upper_mark_eV": -3.2}, "Cd 4d": {"electrons_per_atom": 10.0, "centre_eV": -9.4, "lower_mark_eV": -10.0, "upper_mark_eV": -8.6}}, "states_at_the_fermi_level_per_eV_per_atom": 0.27, "mean_states_per_eV_per_atom_in_ranges_from_the_fermi_level": {"−1.5 to 0 eV": 0.26, "−0.3 to 0 eV": 0.24, "0 to 0.3 eV": 0.33, "0 to 1.5 eV": 0.33}, "shares_at_the_fermi_level_percent": {"Ca 3d": 17, "Au 5d": 9, "Cd 4d": 1, "the rest": 74}, "states_at_the_fermi_level_per_eV_per_atom_of_its_element": {"Ca 3d": 0.32, "Au 5d": 0.042, "Cd 4d": 0.006}}, "structure": {"cell": {"a": 7.153, "c": 5.556}, "sites": [["Ca", "2a", 0, 0, 0], ["Au", "8h", 0.3032, 0.3032, 0], ["Cd", "4d", 0, 0.5, 0.25]], "relaxed_in": "r²SCAN", "starting_structure": "a calculated one from the Materials Project"}, "ground_state": {"method": "r²SCAN", "program": "our DFT code", "energy_above_hull_meV_per_atom": 0, "magnetic_order": "none"}, "notes_on_the_results": {"notes": ["Within 1.5 eV of the Fermi level the density of states, per eV and atom and averaged over about 0.1 eV, is highest (0.38) at +0.30 eV. Within 1.5 eV of the Fermi level it is lowest (0.23) at −0.25 eV.", "The rest of the states lies in shells that aren't named, such as most elements' outer s, or in no orbital, as between the atoms. At the Fermi level it is so large that the named shells are a poor description. Most metals' empty p shells aren't projected on, so their neighbours' counts and shares take in part of that weight."]}, "run_times": {"this_property": ["Our DFT code, r²SCAN single point with density of states, 2 runs (7 atoms, 8×8×8 k-mesh, 15×15×15 k-mesh for the density of states): 14 to 15 s each on 16 vCPUs (AMD EPYC).", "Of these, the runs added for the analysis of the shells (methods run: r²SCAN) used 4.0 vCPU-minutes.", "Of these, the runs added for the analysis of the Fermi level (methods run: r²SCAN) used 3.7 vCPU-minutes.", "A calculation may also rest on runs that weren't added for it."]}}